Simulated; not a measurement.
{"formula": "HgCd2Te2Se", "space_group": "Cmc2_1", "property": "lattice thermal conductivity", "of": {"temperature_K": 300}, "method": {"name": "the phonons' Boltzmann equation with three-phonon, four-phonon and isotope scattering, and wave-like tunnelling between branches, on forces from r²SCAN+rVV10", "program": "The DFT code, phono3py 4.13 and FourPhonon 1.3, with our own scripts for the force constants", "known_error": "In our test of r²SCAN near 300 K on 7 crystals with such strongly damped phonons, it was typically a factor of 1.4 from the measured value, and mostly too low."}, "notes": ["Hg and Cd are ordered here on sites with like surroundings, over which a real sample may mix them at random. The conductivity is the ordered model's. Scattering by disorder is left out, so the disordered alloy's may be several times lower, above all where it mixes unlike masses.", "The conductivity is a mean over directions, for the perfect lattice as it is at 0 K, whether or not that survives to this temperature.", "The force constants were fitted to the forces in 118 randomly displaced supercells, with Born charges found by perturbation theory with r²SCAN.", "The strongest bonds set the cubic forces' share, which says little of a loosely held atom.", "The carriers' medians are weighted by the heat that each mode carries, and that of the free path needn't be the product of the other two. These medians follow whichever modes still carry the heat, so more scattering can raise them.", "Branches are counted from the lowest at each wavevector.", "The phonons' mesh has 810 wavevectors, and a listed mode's share of the heat is that of all its equivalent wavevectors together. The modes nearest Γ also stand for the longer waves that the mesh misses, so their shares, and those of the lowest frequencies, depend on the mesh. The four-phonon rates are sampled at random, so the lifetime and share of a mode that is scattered mostly that way can be far off.", "Tunnelling between branches is in the conductivity, and is left out of the shares of the heat and of the medians.", "The grains' walls are taken to scatter every phonon. The values by axis within one grain have the bulk crystal's tunnelling.", "Wavevectors q are in the reciprocal axes of the conventional cell.", "The values leave out spin–orbit coupling.", "The remaining notes are on the crystal's structure and ground state.", "Without spin–orbit coupling, a narrow gap in r²SCAN+rVV10 of a compound of Sb, Te, Hg or Tl can be too wide as well as too narrow.", "With spin–orbit coupling a gap in r²SCAN+rVV10 is usually too narrow, so it needn't be nearer the real one than the gap without."], "caution": "Some of these results are doubtful; see the notes after them.", "structure": {"cell": {"a": 13.528, "b": 7.801, "c": 7.404}, "sites": [["Hg", "4a", 0, 0.1631, 0], ["Cd", "8b", 0.158, 0.3232, 0.4751], ["Te", "8b", 0.1656, 0.3336, 0.8561], ["Se", "4a", 0, 0.1575, 0.361]], "relaxed_in": "r²SCAN+rVV10", "starting_structure": "a calculated one from the Alexandria database"}, "values": {"conductivity_W_per_m_K": 0.77, "conductivity_by_axis_W_per_m_K": {"a": 0.76, "b": 0.71, "c": 0.84}, "isotopically_pure_conductivity_W_per_m_K": 0.77, "conductivity_in_100_nm_grains_W_per_m_K": 0.56, "conductivity_by_axis_within_one_100_nm_grain_W_per_m_K": {"a": 0.58, "b": 0.51, "c": 0.59}, "frequency_below_which_heat_is_carried_in_100_nm_grains_cm-1": {"50%": 31, "90%": 80}, "percent_of_heat_by_the_lowest_three_branches_in_100_nm_grains": 42, "lattice_thermal_diffusivity_mm2_per_s": 0.62, "isochoric_heat_capacity_MJ_per_m3_K": 1.24, "heat_carriers": {"median_free_path_nm": 25, "median_speed_km_per_s": 1.3, "median_lifetime_ps": 18, "percent_of_heat_capacity_that_carries_half_the_heat": 0.58}, "frequency_below_which_heat_is_carried_cm-1": {"50%": 17, "90%": 74}, "percent_of_heat_by_frequency_cm-1": {"0 to 10": 22, "10 to 20": 33, "20 to 30": 10, "30 to 40": 8, "40 to 50": 3, "50 to 60": 7, "60 to 70": 6, "70 to 80": 5, "80 to 90": 4, "over 90": 3}, "percent_of_heat_by_branch": {"1": 27, "2": 24, "3": 7, "4": 1, "5": 3, "6": 2, "7 to 36": 35}, "modes_that_carry_the_most_heat": [{"branch": 1, "at": "q = (0, 0, 1/9)", "equivalent_wavevectors": 2, "frequency_cm-1": 6, "speed_km_per_s": 1.2, "lifetime_ps": 300, "percent_of_heat": 3.3}, {"branch": 2, "at": "q = (0, 1/9, 1/9)", "equivalent_wavevectors": 4, "frequency_cm-1": 11, "speed_km_per_s": 1.6, "lifetime_ps": 82, "percent_of_heat": 2.7}, {"branch": 1, "at": "q = (1/5, 1/9, 1/9)", "equivalent_wavevectors": 8, "frequency_cm-1": 11, "speed_km_per_s": 1.3, "lifetime_ps": 74, "percent_of_heat": 2.7}, {"branch": 2, "at": "q = (1/5, 1/9, 1/9)", "equivalent_wavevectors": 8, "frequency_cm-1": 12, "speed_km_per_s": 1.5, "lifetime_ps": 53, "percent_of_heat": 2.6}, {"branch": 1, "at": "q = (1/5, 0, 1/9)", "equivalent_wavevectors": 4, "frequency_cm-1": 9, "speed_km_per_s": 1.3, "lifetime_ps": 120, "percent_of_heat": 2.5}, {"branch": 2, "at": "q = (1/5, 0, 0)", "equivalent_wavevectors": 2, "frequency_cm-1": 7, "speed_km_per_s": 1.4, "lifetime_ps": 170, "percent_of_heat": 2.4}, {"branch": 1, "at": "q = (1/5, 0, 0)", "equivalent_wavevectors": 2, "frequency_cm-1": 6, "speed_km_per_s": 1.3, "lifetime_ps": 180, "percent_of_heat": 2.4}, {"branch": 2, "at": "q = (0, 0, 1/9)", "equivalent_wavevectors": 2, "frequency_cm-1": 6, "speed_km_per_s": 1.2, "lifetime_ps": 200, "percent_of_heat": 2.3}], "heat_capacity_weighted_anharmonic_linewidth_percent_of_frequency": 6.2, "cubic_forces_at_classical_thermal_displacements_percent_of_harmonic": 25, "four_phonon_percent_of_heat_carrying_phonons_scattering": 33, "tunnelling_percent_of_conductivity": 15}, "ground_state": {"method": "r²SCAN+rVV10", "program": "dft", "energy_above_hull_meV_per_atom": 35, "magnetic_order": "none"}, "notes_on_the_results": {"notes": ["The conductivity would be 68% higher without four-phonon scattering, and 1% lower in the relaxation-time approximation. The rise without four-phonon scattering is more than those collisions' share suggests, partly since it rests on modes with little other scattering, which are sampled coarsely.", "Our own correction for the longest sound waves, which phono3py's mesh samples poorly, gives 13% of the conductivity.", "Tunnelling isn't calculated again for the mean values without four-phonon scattering, with one isotope of each element and in grains, but is held at 0.11 W/(m K).", "By the fitted force constants, the lowest optical mode at Γ is 20 cm⁻¹, moving the atoms mostly along b, with 59% of its kinetic energy on Hg, 16% on Cd and 15% on Te; and the lowest mode of the waves that double the cell, at q = (0, 0, 1/2), is 18 cm⁻¹, with 61% of its kinetic energy on Hg, 19% on Te and 12% on Cd. Under 40 cm⁻¹ the fit can be off by tens of cm⁻¹, and can hide a weak instability.", "At 300 K its phonons are strongly damped. Heat then also shifts their frequencies, which is left out, and can change the value by a third or more.", "A separate calculation of its harmonic spectrum, by frozen waves, found no imaginary mode at its own wavevectors."]}, "run_times": {"this_property": ["Drawing of randomly displaced supercells: 1 s on 4 vCPUs (Intel Xeon).", "r²SCAN+rVV10 single point, 122 runs: from 19 s (36 atoms, 9 k-points) to 74 s (60 atoms, 12 k-points) on 16 vCPUs (AMD EPYC), summing to 71 min.", "r²SCAN DFPT permittivity and Born charges with their ground state (12 atoms, 5×5×5 k-mesh, further k-points of its own for the field's response): 9.0 min on 4 vCPUs (Intel Xeon Platinum 8488C).", "phono3py and FourPhonon, phonon Boltzmann transport with three-phonon scattering and randomly sampled four-phonon processes, after a fit of force constants to given forces (12 atoms, 810 three-phonon q-points): 5.1 min on 16 vCPUs (AMD EPYC).", "Together these used 21 vCPU-hours."]}}